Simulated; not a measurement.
{"formula": "Ni3Zn", "space_group": "Cmmm", "property": "plasma frequency and Fermi velocity", "method": {"name": "r²SCAN", "program": "The DFT code and BoltzTraP2 26.3.1", "known_error": "In our tests on 28 metals, its plasma frequencies missed the measured ones by 13% in the median and were mostly too high, most of all in the magnets Fe and FeSn, at 1.7 and 2.6 times the measured."}, "notes": ["BoltzTraP2 interpolated the bands from 686 irreducible k-points. The sums over the Fermi surface are at 300 K, without spin–orbit coupling. The plasma frequency is Drude's, unscreened. All electrons are taken to have one mean free path λ, which isn't calculated. Correlations that make electrons heavier are left out.", "These are the figures of the magnetic order that is given, and can change much with that order.", "The remaining notes are on the crystal's structure and ground state.", "r²SCAN can give a metal moments that are too large, or that the real one lacks, and can choose the wrong order."], "values": {"plasma_frequency_eV": 5.82, "rms_fermi_velocity_1e5_m_per_s": 4.34, "resistivity_times_mean_free_path_1e-16_ohm_m2": 7.05, "lowest_plasma_frequency_eV": 5.12, "highest_plasma_frequency_eV": 6.36, "resistivity_times_mean_free_path_along_best_axis_1e-16_ohm_m2": 5.37, "resistivity_times_mean_free_path_along_worst_axis_1e-16_ohm_m2": 9.07, "spin_polarisation_of_current_percent": 20}, "structure": {"cell": {"a": 5.068, "b": 6.868, "c": 2.528}, "sites": [["Ni", "2a", 0, 0, 0], ["Ni", "4f", 0.25, 0.25, 0.5], ["Zn", "2b", 0.5, 0, 0]], "relaxed_in": "r²SCAN", "starting_structure": "a calculated one from the Alexandria database"}, "ground_state": {"method": "r²SCAN", "program": "dft", "energy_above_hull_meV_per_atom": 29, "magnetic_order": "ferromagnetic"}, "notes_on_the_results": {"notes": ["The plasma frequency is 6.36 eV along c, 5.92 along b and 5.12 along a, with a root mean square of 5.82.", "The resistivity times λ is 5.37 × 10⁻¹⁶ Ω m² along c, 7.73 along b and 9.07 along a, with a harmonic mean of 7.05.", "The mean plasma frequency is 4.50 eV for the majority spin and 3.69 eV for the minority spin, which add in squares. In these sums the two spins have 0.17 and 0.59 states per eV and atom, with root-mean-square velocities of 7.14 and 3.12 × 10⁵ m/s. With one relaxation time, the current's spin polarisation is 20%, in favour of the majority spin.", "The remaining notes are on the crystal's structure and ground state.", "Another structure of this formula, one from the Materials Project in space group I4/mmm, lies 9 meV per atom below the crystal."]}, "run_times": {"this_property": ["r²SCAN single point with band energies, 3 runs (4 atoms, 4,800 k-points, spin-polarised): from 14 s (bands at 275 k-points) to 59 s (bands at 320 k-points) on 16 vCPUs, summing to 1.9 min.", "BoltzTraP2, band interpolation and Boltzmann transport, 2 runs (4 atoms): 24 s (12 bands, 686 irreducible k-points) and 26 s (11 bands, 275 irreducible k-points) on 4 vCPUs (Intel Xeon).", "Together these used 33 vCPU-minutes."]}}